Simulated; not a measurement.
{"formula": "Li8CuN3", "space_group": "C2/m", "property": "electric field gradients and quadrupole couplings", "method": {"name": "r²SCAN", "program": "dft", "known_error": "In our tests on 74 crystals, 83 quadrupole couplings of various elements lay typically 10% from the measured ones, and within 25% four times in five, though small ones can be far off."}, "notes": ["The gradients are for atoms at rest. Vzz is the tensor's principal value of largest size. A coupling is the size of eQVzz/h, for the isotope's tabulated quadrupole moment Q (Stone, IAEA, INDC(NDS)-0833, 2021). A site's number counts its element's sites in the structure's order."], "structure": {"cell": {"a": 9.814, "b": 3.625, "c": 7.311, "beta": 98.74}, "sites": [["Li", "4i", 0.0339, 0, 0.3711], ["Li", "4i", 0.3038, 0, 0.9746], ["Li", "4i", 0.3267, 0, 0.3366], ["Li", "4i", 0.3887, 0, 0.7212], ["Cu", "2a", 0, 0, 0], ["N", "2d", 0, 0.5, 0.5], ["N", "4i", 0.1631, 0, 0.1644]], "relaxed_in": "r²SCAN", "starting_structure": "a calculated one from the Alexandria database"}, "values": {"sites": {"Li1": {"Vzz_1e21_V_per_m2": 0.31, "asymmetry": 0.27, "isotope": "7Li", "quadrupole_coupling_size_MHz": 0.304, "highest_NQR_line_MHz": 0.154}, "Li2": {"Vzz_1e21_V_per_m2": 0.28, "asymmetry": 0.08, "isotope": "7Li", "quadrupole_coupling_size_MHz": 0.268, "highest_NQR_line_MHz": 0.134}, "Li3": {"Vzz_1e21_V_per_m2": -0.7, "asymmetry": 0.0, "isotope": "7Li", "quadrupole_coupling_size_MHz": 0.675, "highest_NQR_line_MHz": 0.338}, "Li4": {"Vzz_1e21_V_per_m2": 0.33, "asymmetry": 0.16, "isotope": "7Li", "quadrupole_coupling_size_MHz": 0.322, "highest_NQR_line_MHz": 0.162}, "Cu": {"Vzz_1e21_V_per_m2": -12.5, "asymmetry": 0.01, "Vzz_axis": "towards a neighbouring N", "isotope": "63Cu", "quadrupole_coupling_size_MHz": 66.4, "highest_NQR_line_MHz": 33.2}, "N1": {"Vzz_1e21_V_per_m2": 1.37, "asymmetry": 0.23, "isotope": "14N", "quadrupole_coupling_size_MHz": 0.678, "highest_NQR_line_MHz": 0.548}, "N2": {"Vzz_1e21_V_per_m2": 1.84, "asymmetry": 0.12, "isotope": "14N", "quadrupole_coupling_size_MHz": 0.911, "highest_NQR_line_MHz": 0.71}}}, "ground_state": {"method": "r²SCAN", "program": "dft", "energy_above_hull_meV_per_atom": 0, "magnetic_order": "none"}, "notes_on_the_results": {"notes": ["By Löwdin's projections, Cu's d orbitals hold 9.63 electrons, and dxy + dx²−y² − (dxz + dyz)/2 − dz² is +0.31, with z along the axis of Vzz. These counts move charge from anions to cations, so they compare only between sites with like neighbours, and to about 0.03 electron. A positive imbalance makes Vzz more positive, but uneven p orbitals, which aren't counted, often outweigh it.", "The remaining notes are on the crystal's structure and ground state.", "At its size, the gap in r²SCAN is typically 20 to 40% too narrow, by our tests, and can be under half the real one."]}, "run_times": {"this_property": ["r²SCAN single point with electric field gradients (12 atoms, 300 k-points): 20 s on 4 vCPUs (Intel Xeon).", "r²SCAN single point (12 atoms, 300 k-points): 22 s on 4 vCPUs (Intel Xeon).", "Together these used 2.8 vCPU-minutes."]}}